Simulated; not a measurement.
{"formula": "Ca2NF", "space_group": "I4_1/amd", "property": "spin–orbit splittings at the band edges", "method": {"name": "r²SCAN with spin–orbit coupling", "program": "dft", "known_error": "In our tests on 11 semiconductors with no atom heavier than tellurium, r²SCAN's split-off energies were typically 5% under the measured ones (in Carrier and Wei, arXiv:cond-mat/0403409), while its gaps are usually too narrow, and its spin splittings have had only one test against measurement (Sakano et al., arXiv:1205.3005)."}, "notes": ["The bands, and so the gap, were made self-consistent with spin–orbit coupling, with no atom moved.", "The crystal has an inversion, which with time reversal keeps every level twofold, so no band's spins are split.", "Coordinates of k are in the reciprocal axes of the conventional cell.", "The remaining notes are on the crystal's structure and ground state.", "The gap in r²SCAN is typically 20 to 30% too narrow, by our tests."], "structure": {"origin_choice": 2, "cell": {"a": 4.878, "c": 10.276}, "sites": [["Ca", "8e", 0, 0.25, 0.1043], ["N", "4a", 0, 0.75, 0.125], ["F", "4b", 0, 0.25, 0.375]], "relaxed_in": "r²SCAN", "starting_structure": "a calculated one from the Alexandria database"}, "values": {"r²SCAN_gap_without_the_coupling_eV": 2.22, "r²SCAN_gap_with_the_coupling_eV": 2.22, "valence_top_at": "zone-boundary point k = (0, 0, 1)", "conduction_bottom_at": "Γ", "valence_spin_splitting_meV": 0, "valence_spin_splitting_coefficient_α_eV_Å": 0, "conduction_spin_splitting_meV": 0, "conduction_spin_splitting_coefficient_α_eV_Å": 0}, "ground_state": {"method": "r²SCAN", "program": "dft", "energy_above_hull_meV_per_atom": 0, "magnetic_order": "none"}, "notes_on_the_results": {"notes": ["Without the coupling, neither edge is a threefold level that lies clear of the other bands, so no split-off energy is given."]}, "run_times": {"this_property": ["r²SCAN+SOC single point with band energies (8 atoms, 75 k-points, with a search for the band edges over many further k-points): 9 s on 16 vCPUs (AMD EPYC)."]}}